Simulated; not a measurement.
{"formula": "BiSBr", "space_group": "Pnma", "property": "relaxed structure and ground state", "method": {"name": "optB86b-vdW", "program": "VASP 6.6.1", "in_general": "The crystal is relaxed with density functional theory in VASP, a plane-wave PAW code, using optB86b-vdW, a nonlocal van der Waals functional, with spin. DFT starts from a learned potential's guess (PET-MAD or PET-OMat) where that lies near the starting structure, and from the starting structure too where the guess goes far. A few collinear magnetic orders are tried wherever a moment survives, and the relaxation keeps the starting symmetry unless such an order lowers it. All this is at 0 K, for perfectly ordered crystals, without zero-point energy, spin–orbit coupling or a Hubbard U. VASP gives the energies, forces and stresses, and our own optimiser moves the atoms and the cell, with the stress corrected for the finite cutoff.", "caveats": ["Spin–orbit coupling, which is left out, may narrow this gap. In our tests on 266 insulators with bismuth, pooled over methods from PBE and r²SCAN to hybrids and G₀W₀, it took 0.45 eV off the gap in the median, and up to 1.7."]}, "structure": {"cell": {"a": 8.207, "b": 4.061, "c": 9.825}, "sites": [["Bi", "4c", 0.1398, 0.25, 0.1319], ["S", "4c", 0.3327, 0.25, 0.4464], ["Br", "4c", 0.0114, 0.25, 0.673]], "relaxed_in": "optB86b-vdW", "starting_structure": "a calculated one from the Materials Project", "before_relaxation": {"space_group": "Pnma", "cell": {"a": 8.39, "b": 4.085, "c": 10.011}, "sites": [["Bi", "4c", 0.128, 0.25, 0.1326], ["S", "4c", 0.3347, 0.25, 0.4524], ["Br", "4c", 0.0126, 0.25, 0.6789]]}}, "values": {"volume_Å3_per_atom": 27.28, "density_g_per_cm3": 6.51, "formation_energy_eV_per_atom": -0.594, "band_gap_eV": 1.89, "least_direct_gap_eV": 1.93, "magnetic_order": "none"}, "notes_on_the_results": {"notes": ["Relaxed BiSBr: space group Pnma, 12 atoms in the primitive cell, 27.28 Å³ per atom, 6.51 g/cm³", "Neighbours: Bi has 3 S (1 at 2.64 and 2 at 2.74 Å) and 4 Br (2 at 3.06 and 2 at 3.53 Å) [1 more S at 3.47 Å]. S has 3 Bi (1 at 2.64 and 2 at 2.74 Å). Br has 4 Bi (2 at 3.06 and 2 at 3.53 Å, the nearest two 83° apart).", "The strongest bonds, judged by their lengths, form chains, and the shortest contact between those is S–Br at 3.45 Å.", "Formation energy: −0.594 eV per atom, from rhombohedral Bi (space group R-3m), orthorhombic S₈ (space group Fddd) and solid Br₂ (space group Cmce).", "Magnetism: no moments survive from a start with parallel spins.", "Band gap (optB86b-vdW): 1.89 eV, indirect, from a point near k = (0, 0.19, 0) to a point near k = (0.25, 0, 0.33). The least direct gap is 1.93 eV, at a point near k = (0.25, 0, 0.33). Spin–orbit coupling, which is left out, may narrow this gap. In our tests on 266 insulators with bismuth, pooled over methods from PBE and r²SCAN to hybrids and G₀W₀, it took 0.45 eV off the gap in the median, and up to 1.7. Here k is in the reciprocal axes of the conventional cell."]}, "run_times": {"this_calculation": ["VASP, optB86b-vdW single point (12 atoms, 16 k-points, spin-polarised, light settings): 1.7 min on 16 vCPUs (AMD EPYC).", "The learned potential PET-OMat, finite-difference Hessian to precondition DFT's relaxation, 2 runs (12 atoms): 11 to 13 s each on 4 vCPUs (AMD EPYC).", "VASP, optB86b-vdW relaxation, 2 runs (12 atoms): 3.4 min (72 k-points, 3 steps) and 4.0 min (16 k-points, 6 steps) on 16 vCPUs (Intel Xeon).", "VASP, optB86b-vdW single point with band energies (12 atoms, 36 k-points, bands at 109 k-points): 3.6 min on 16 vCPUs (Intel Xeon).", "Together these used 3.4 vCPU-hours."]}}